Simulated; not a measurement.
{"formula": "RbZn2NpBr8", "space_group": "R-3", "property": "band gap", "method": {"name": "HSE06, without phonons or spin–orbit coupling", "program": "dft", "known_error": "We have no test on such magnets, and in our tests on four magnetic dioxides of actinides HSE06 missed the measured gap by 0.3 eV on average."}, "notes": ["The least direct gap is taken within one spin.", "Spin–orbit coupling, which is left out, splits a partly filled f shell, and may change this gap markedly.", "Coordinates of k are in the reciprocal axes of the conventional cell.", "The remaining notes are on the crystal's structure and ground state.", "A partly filled 5f shell has several states in r²SCAN, and a calculation can end in one that is up to 0.1 eV per atom above the lowest, with another gap and another ranking of the magnetic orders.", "The ground state's moments on neptunium are the spins alone, without the orbital moments that spin–orbit coupling brings. The real moments on neptunium, and their order, may be quite different, or they may vanish.", "r²SCAN puts the filled 5f levels of neptunium too high and the empty ones too low, so the real gap may be much wider than r²SCAN's, as it was by 1.5 to 2 eV in our tests of three dioxides.", "r²SCAN+rVV10 can choose the wrong magnetic order, or give one to a crystal that really has none."], "caution": "The crystal's structure or ground state is in some doubt; see the notes after the results.", "structure": {"cell": {"a": 6.732, "c": 29.35}, "sites": [["Rb", "3a", 0, 0, 0], ["Zn", "6c", 0, 0, 0.2557], ["Np", "3b", 0, 0, 0.5], ["Br", "6c", 0, 0, 0.3346], ["Br", "18f", -0.0066, 0.3132, 0.1082]], "relaxed_in": "r²SCAN+rVV10", "starting_structure": "a calculated one from the Alexandria database"}, "values": {"band_gap_eV": 3.8, "gap_type": "indirect, but nearly direct", "valence_top_at": "Γ", "conduction_bottom_at": "zone-boundary point k = (0, 0.5, 1)", "least_direct_gap_eV": 3.82, "least_direct_gap_at": "Γ", "band_gap_with_spin_orbit_eV": null}, "ground_state": {"method": "r²SCAN+rVV10", "program": "dft", "energy_above_hull_meV_per_atom": 54, "band_gap_eV": 1.93, "band_gap_with_spin_orbit_eV": 1.89, "magnetic_order": "ferromagnetic", "kind_of_order_is_decided_in_this_method": false}, "notes_on_the_results": {"notes": ["Both edges belong to the majority spin.", "HSE06 with spin–orbit coupling isn't set up here for magnets. The change that the coupling makes in r²SCAN+rVV10 would leave a gap of 3.76 eV, but what it does to this partly filled shell there needn't hold in HSE06.", "The remaining notes are on the crystal's structure and ground state.", "The magnetic order is undecided, since the lowest states are too close to rank with confidence."]}, "run_times": {"this_property": ["HSE06 single point with band energies, 2 runs (12 atoms, 25 k-points, bands at 5 k-points, spin-polarised): 4.6 to 6.0 min each on 16 vCPUs (Intel Xeon).", "PBEsol+U single point, 2 runs (12 atoms, 16 k-points, spin-polarised): 11 to 35 s each on 4 vCPUs (Intel Xeon).", "PBEsol+U search for the lowest filling of the orbitals (12 atoms, 16 k-points, spin-polarised, light settings): 84 s on 4 vCPUs (Intel Xeon).", "Together these used 3.0 vCPU-hours."]}}